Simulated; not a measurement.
{"formula": "C10H18N2O2", "space_group": "P-1", "property": "band gap", "method": {"name": "HSE06, without phonons or spin–orbit coupling, but for the values that name the coupling", "program": "dft", "known_error": "In our tests on crystals of molecules or rare-gas atoms, HSE06's gap was 2 to 4.6 eV narrower than our G₀W₀'s and 3.8 narrower than one measured band gap, though 0.3 above one edge of absorption."}, "notes": ["Coordinates of k are in the reciprocal axes of the conventional cell."], "structure": {"cell": {"a": 7.019, "b": 7.182, "c": 11.379, "alpha": 88.26, "beta": 73.13, "gamma": 83.1}, "sites": [["C", "2i", 0.0608, 0.2704, 0.1873], ["C", "2i", 0.0575, 0.9405, 0.3387], ["C", "2i", 0.0651, 0.6163, 0.5977], ["C", "2i", 0.1147, 0.729, 0.6967], ["C", "2i", 0.1299, 0.9286, 0.648], ["C", "2i", 0.1328, 0.8674, 0.1144], ["C", "2i", 0.2122, 0.9452, 0.2123], ["C", "2i", 0.2513, 0.1505, 0.1843], ["C", "2i", 0.3098, 0.6345, 0.7163], ["C", "2i", 0.4053, 0.8274, 0.2174], ["H", "2i", 0.0095, 0.0551, 0.8889], ["H", "2i", 0.0189, 0.7986, 0.3604], ["H", "2i", 0.0464, 0.4732, 0.6299], ["H", "2i", 0.0703, 0.3216, 0.4238], ["H", "2i", 0.1087, 0.7206, 0.1327], ["H", "2i", 0.1271, 0.9802, 0.4077], ["H", "2i", 0.1495, 0.4672, 0.9442], ["H", "2i", 0.1898, 0.6111, 0.5136], ["H", "2i", 0.24, 0.8747, 0.0233], ["H", "2i", 0.2936, 0.4889, 0.7432], ["H", "2i", 0.3133, 0.1998, 0.2543], ["H", "2i", 0.3508, 0.7054, 0.7873], ["H", "2i", 0.3614, 0.1618, 0.0952], ["H", "2i", 0.3784, 0.6814, 0.2385], ["H", "2i", 0.4316, 0.6331, 0.6311], ["H", "2i", 0.4496, 0.138, 0.4825], ["H", "2i", 0.4633, 0.8796, 0.288], ["H", "2i", 0.4786, 0.1724, 0.8706], ["O", "2i", 0.2026, 0.3779, -0.0016], ["O", "2i", 0.307, 0.1451, 0.5324], ["N", "2i", 0.0345, 0.3758, 0.0996], ["N", "2i", 0.304, 0.9668, 0.5862]], "relaxed_in": "r²SCAN+rVV10", "starting_structure": "a measured one from the Crystallography Open Database"}, "values": {"band_gap_eV": 5.74, "gap_type": "direct", "valence_top_at": "zone-boundary point k = (0.5, 0, 0)", "conduction_bottom_at": "zone-boundary point k = (0.5, 0, 0)", "least_direct_gap_eV": 5.74, "band_gap_with_spin_orbit_eV": 5.74}, "ground_state": {"method": "r²SCAN+rVV10", "program": "dft", "energy_above_hull_meV_per_atom": 214, "band_gap_eV": 4.57, "magnetic_order": "none"}, "notes_on_the_results": {"notes": ["Spin–orbit coupling doesn't change the gap in r²SCAN on this structure, and so is taken not to change HSE06's."]}, "run_times": {"this_property": ["HSE06 single point with band energies (64 atoms, 12 k-points, bands at 8 k-points): 32 s on 16 vCPUs (AMD EPYC).", "r²SCAN single point, 2 runs (64 atoms): 9 s (24 k-points) and 20 s (90 k-points) on 16 vCPUs (AMD EPYC).", "r²SCAN single point with band energies, 2 runs (64 atoms, 24 k-points): 14 s (bands at 82 k-points) and 20 s (bands at 53 k-points) on 16 vCPUs (AMD EPYC).", "r²SCAN+SOC single point with band energies (64 atoms, 24 k-points, with a search for the band edges over many further k-points): 26 s on 16 vCPUs (Intel Xeon).", "Together these used 32 vCPU-minutes.", "Of these, the runs added for a study of the band edges with spin–orbit coupling (methods run: r²SCAN, r²SCAN+SOC) used 24 vCPU-minutes.", "A calculation may also rest on runs that weren't added for it."]}}